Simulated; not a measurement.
{"formula": "HoPO4", "space_group": "I4_1/amd", "property": "the optical frequencies, with the atoms that move in each", "method": {"name": "lattice dynamics at Γ, starting from the crystal as relaxed in r²SCAN0", "program": "our DFT code", "run_in": "r²SCAN0", "as_run": ["Our DFT code calculated the vibrations at Γ by perturbation theory in r²SCAN0, for the relaxed crystal."], "in_general": "The harmonic frequencies at the zone centre of the primitive cell are calculated in the ground state's own method and magnetic order, for a metal or an insulator. They leave out the longitudinal shift, anharmonicity and the rest of the zone, so they can't show that a crystal is stable. Against 15 or more crystals' measurements, r²SCAN's and HSE06's highest frequency was typically 2 or 3% off, more if soft. Our DFT code gives the force constants, or VASP the forces on displaced atoms, from which our own scripts take them. The scripts impose the crystal's symmetry and the acoustic sum rule, and find the modes.", "caveats": ["Our PAW files hold the 4f electrons of Ho in the core, as those of a trivalent ion, so its 4f moments and levels are left out unless a method treats that shell by name."]}, "notes": ["Our DFT code calculated the vibrations at Γ by perturbation theory in r²SCAN0, for the relaxed crystal."], "structure": {"origin_choice": 2, "cell": {"a": 6.83, "c": 5.967}, "sites": [["Ho", "4a", 0, 0.75, 0.125], ["P", "4b", 0, 0.25, 0.375], ["O", "16h", 0, 0.0749, 0.2151]], "relaxed_in": "r²SCAN0", "starting_structure": "a measured one from the Crystallography Open Database"}, "values": {"lowest_optical_vibration_at_Γ_in_cm⁻¹": 123, "highest_vibration_at_Γ_without_the_longitudinal_shift_in_cm⁻¹": 1103}, "notes_on_the_results": {"notes": ["Optical vibrations at Γ in cm⁻¹, each with the element that has the largest share of its kinetic energy: 123 (100% O), 137 (×2, 76% Ho), 146 (94% Ho), 191 (×2, 74% O), 207 (×2, 48% O), 242 (100% O), 275 (54% O), 305 (×2, 74% O), 313 (66% O), 341 (100% O), 347 (×2, 96% O), 433 (100% O), 500 (100% O), 533 (×2, 72% O), 575 (100% O), 596 (×2, 78% O), 650 (66% O), 676 (71% O), 1024 (100% O), 1031 (×2, 59% O), 1039 (100% O), 1062 (×2, 59% O), 1102 (55% O), 1103 (60% O). In a polar crystal these are the transverse frequencies.", "Each element's frequency in cm⁻¹, if one of its atoms moved in every primitive cell, all in step, with the other atoms held, as a root mean square over sites and directions: Ho 159, P 764 and O 620. The root mean square of all the frequencies at Γ, with the three acoustic ones as zero, is 598 cm⁻¹."]}, "run_times": {"this_calculation": ["Our DFT code, r²SCAN0 DFPT Γ-point phonons with their ground state (12 atoms, 4×4×4 k-mesh): 4.9 min on 16 vCPUs (AMD EPYC)."]}}